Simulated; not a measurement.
{"formula": "C", "crystal": "diamond", "space_group": "Fd-3m", "property": "how much a point defect lowers the lattice thermal conductivity", "of": {"defect": "Ga on C's site", "site": "8a (0.125, 0.125, 0.125)", "charge": -1, "unpaired_electrons": 0, "guest's_distance_from_that_site_in_r²SCAN_Å": 0.0, "masses_amu": {"Ga": 69.7, "C": 12.0}, "1e20_per_cm3_as_percent_of_the_atoms": 0.056}, "series": ["Defects on C's site in diamond, at a charge of −1, as scatterers of heat", "Ga on C's site in diamond, at each charge, as a scatterer of heat", "Ga on C's site in different crystals, at a charge of −1, as a scatterer of heat"], "method": {"programs": "VASP 6.6.1 for the forces, phono3py 4.13 for three-phonon scattering and the Boltzmann equation, FourPhonon 1.3 for four-phonon scattering, and our own scripts for the sum over the three lowest branches, isotope scattering (by Tamura's formula), relaxations, force constants and T-matrix", "steps": ["The defect's spin and starting structure were taken from a separate search of ours in VASP, among several structures. By that search's energies in r²SCAN, set against HSE06's band edges, this is its stable charge for Fermi levels from 1.31 to 5.3 eV above the valence-band top, in a gap of 5.3 eV.", "It was relaxed in r²SCAN in supercells of 64 and 216 sites, and from r²SCAN's structure in HSE06 and in PBEsol in 64, each at that method's own lattice constants, in a uniform background charge. Since one k-point can distort a defect in the small supercell, r²SCAN relaxed it there with 4 symmetric ones, and the force that one alone then leaves was taken out of the other two methods' relaxations. Its distances and stretching constants are given for the large supercell in r²SCAN, and for the small one in the other two.", "In each of those, force constants were calculated for the guest and its first neighbours, and for any far-moved or spin-bearing atoms and their neighbours, by moves of ±0.02 Å, with symmetry used for equivalent atoms. In r²SCAN's small supercell that was done for the nearest 17 atoms, out to about the second neighbours, and every method takes the outer ones' part from there. HSE06 and PBEsol take the change from the small supercell to the large one from r²SCAN. Further out, to about 7 Å, the change in the force constants comes from the defect's strain and the pure crystal's third-order constants.", "Each phonon's rate of scattering is the T-matrix's, which holds to all orders for one defect in an endless crystal (after Mingo and others, 2010). It's averaged over the defect's orientations, multiplied by the concentration, and added to the phonon's other rates. A rate that is given for a frequency is a weighted mean over the phonons within about 12% of it, each scaled to it as the fourth power (or within about 20% and as the square, for the pure crystal's). So near a sharp resonance it can be far from the rate at that very frequency. Mass and bonds interfere, so their separate parts don't add up to the whole. A resonance here is a frequency at which one scattering channel's phase shift rises through an odd multiple of π/2, where that channel scatters as strongly as it can. It may be sharp or very broad, and is counted only if the shift goes on by at least 0.1π before it falls back. The shifts are found with the crystal's spectrum smoothed over about 0.2% of its highest frequency, so a resonance that needs a sharper feature of that spectrum, such as a flat band's edge, isn't counted. In 200 tests on coarser grids of frequencies and wavevectors, 96% gave the same result within 3%. In the others the lowest resonance moved by up to 60%, or was found on only one grid.", "The pure crystal was relaxed in each method, at 0 K and with no thermal expansion. HSE06's was relaxed in r²SCAN with the hybrid's change in the forces and stress added, as found in a supercell of 64 atoms.", "Its harmonic force constants come from moving each atom by ±0.02 Å, in r²SCAN in a supercell of 216 atoms. HSE06's and PBEsol's are those, plus the method's own difference from r²SCAN in 64 atoms. Each supercell has one k-point, away from Γ, and a cutoff of 420 eV.", "Its third- and fourth-order constants were fitted to the forces in small, randomly shaken supercells, in r²SCAN and in PBEsol. HSE06 has no fit of its own. It takes r²SCAN's, with the third order multiplied by 1.06, the ratio of the two methods' cubic forces in one shaken supercell.", "The conductivity is the lattice's alone, with three-phonon, four-phonon and natural isotope scattering, and is a mean over directions unless one is named. Relaxation times were summed over a mesh of 29,791 wavevectors, except in the three lowest branches, which our own script summed over 6,000 distinct ones that crowd towards Γ. There the three- and four-phonon rates are interpolated, with the three-phonon ones near Γ calculated on meshes two and four times as fine. For longer waves than were calculated, both are taken to fall as the square of the frequency. What the full solution of the Boltzmann equation adds to the relaxation times' result was taken from a mesh of 9,261 wavevectors, and the tunnelling between branches was added."], "known_error": "This method missed our pass mark against measurements at 300 K. For 11 impurities that give few free carriers, r²SCAN's added thermal resistivity is typically off by a factor of 1.6, either way, where the mark was 1.5. The worst three are off by 2.5 to 3, and the conductivity itself typically by 22%. Of 21 pairs of their samples that differ clearly, 15 are in the right order. A twelfth impurity gave no result. It's much worse for dopants that give free carriers. For five in Si, 3C-SiC and GaN, the measured added resistivity is typically four times r²SCAN's, and can be far more, probably because the carriers' own scattering is left out. So these values aren't those of a crystal with that many free carriers. The change in the force constants is cut off beyond the nearest atoms, in every method alike. Against r²SCAN's own forces for a frozen sound wave, on ten dopants, that put the bonds' part of the scattering off by about 10% in the middle of the acoustic band, and by a typical factor of 1.5 (2.7 at worst) at the lowest frequencies tested, either way. Against published calculations of 12 defects, r²SCAN's added resistivity is within 40% for nine. For three shallow dopants it's about two to four times smaller than theirs, which we haven't explained."}, "results": {"r²SCAN": {"mean_conductivity_at_300_K_without_free_carriers_W_per_m_K": {"pure": 2250, "1e17 per cm³": 2230, "1e18 per cm³": 2070, "1e19 per cm³": 1440, "1e20 per cm³": 539, "1e21 per cm³": 161}, "defects_per_cm3_that_lower_it_by": {"a tenth": 1.4e+18, "half": 2.1e+19}, "with_1e20_defects_per_cm3": {"fall_at_300_K_percent": 76, "added_thermal_resistivity_at_300_K_m_K_per_kW": 1.4, "conductivity_at_300_K_with_part_of_the_scattering_W_per_m_K": {"the change of mass alone": 577, "the change of the bonds alone": 1010}, "other_conductivities_W_per_m_K": {"at 200 K": {"pure": 4770, "with_defects": 856}, "at 400 K": {"pure": 1540, "with_defects": 477}, "at 600 K": {"pure": 964, "with_defects": 418}, "with boundaries that limit free paths to 20 nm, at 300 K": {"pure": 77.9, "with_defects": 62.7}, "with boundaries that limit free paths to 100 nm, at 300 K": {"pure": 314, "with_defects": 168}, "with boundaries that limit free paths to 1000 nm, at 300 K": {"pure": 1220, "with_defects": 314}}, "below_which_half_of_the_heat_is_carried_by_relaxation_times_at_300_K": {"frequency_THz": {"pure": 14}, "free_path_nm": {"pure": 500}}, "mean_scattering_rates_of_phonons_at_300_K_per_ns": {"4 THz": {"by_the_defects": 1.7, "by_their_mass_alone": 1.3, "by_their_bonds_alone": 0.094, "in_the_pure_crystal": 4.3}, "6 THz": {"by_the_defects": 20, "by_their_mass_alone": 11, "by_their_bonds_alone": 0.5, "in_the_pure_crystal": 8.7}, "8 THz": {"by_the_defects": 520, "by_their_mass_alone": 100, "by_their_bonds_alone": 1.8, "in_the_pure_crystal": 13}, "12 THz": {"by_the_defects": 96, "by_their_mass_alone": 260, "by_their_bonds_alone": 14, "in_the_pure_crystal": 19}, "16 THz": {"by_the_defects": 99, "by_their_mass_alone": 76, "by_their_bonds_alone": 110, "in_the_pure_crystal": 21}, "24 THz": {"by_the_defects": 99, "by_their_mass_alone": 75, "by_their_bonds_alone": 81, "in_the_pure_crystal": 40}}}, "lowest_resonance": {"frequency_THz": 8.5}, "the_guest's_neighbours": [{"to": "4 C", "distance_Å": 1.78, "stretching_constant_eV_per_Å2": 26.1}], "C's_neighbours_in_the_pure_crystal": [{"to": "4 C", "distance_Å": 1.54, "stretching_constant_eV_per_Å2": 13.8}], "principal_stiffnesses_against_moving_that_atom_alone_eV_per_Å2": {"Ga": [45.2, 45.2, 45.2], "C in the pure crystal": [46.2, 46.2, 46.2]}}, "HSE06": {"mean_conductivity_at_300_K_without_free_carriers_W_per_m_K": {"pure": 2510, "1e17 per cm³": 2480, "1e18 per cm³": 2300, "1e19 per cm³": 1580, "1e20 per cm³": 591, "1e21 per cm³": 175}, "defects_per_cm3_that_lower_it_by": {"a tenth": 1.3e+18, "half": 2e+19}, "with_1e20_defects_per_cm3": {"fall_at_300_K_percent": 76, "added_thermal_resistivity_at_300_K_m_K_per_kW": 1.3, "conductivity_at_300_K_with_part_of_the_scattering_W_per_m_K": {"the change of mass alone": 631, "the change of the bonds alone": 1130}, "other_conductivities_W_per_m_K": {"at 200 K": {"pure": 5440, "with_defects": 941}, "at 400 K": {"pure": 1700, "with_defects": 521}, "at 600 K": {"pure": 1060, "with_defects": 457}, "with boundaries that limit free paths to 20 nm, at 300 K": {"pure": 79.3, "with_defects": 64.1}, "with boundaries that limit free paths to 100 nm, at 300 K": {"pure": 323, "with_defects": 173}, "with boundaries that limit free paths to 1000 nm, at 300 K": {"pure": 1300, "with_defects": 329}}, "below_which_half_of_the_heat_is_carried_by_relaxation_times_at_300_K": {"frequency_THz": {"pure": 14}, "free_path_nm": {"pure": 580}}, "mean_scattering_rates_of_phonons_at_300_K_per_ns": {"4 THz": {"by_the_defects": 1.6, "by_their_mass_alone": 1.3, "by_their_bonds_alone": 0.097, "in_the_pure_crystal": 3.3}, "6 THz": {"by_the_defects": 19, "by_their_mass_alone": 10, "by_their_bonds_alone": 0.51, "in_the_pure_crystal": 6.9}, "8 THz": {"by_the_defects": 510, "by_their_mass_alone": 87, "by_their_bonds_alone": 1.8, "in_the_pure_crystal": 11}, "12 THz": {"by_the_defects": 95, "by_their_mass_alone": 280, "by_their_bonds_alone": 14, "in_the_pure_crystal": 17}, "16 THz": {"by_the_defects": 98, "by_their_mass_alone": 80, "by_their_bonds_alone": 120, "in_the_pure_crystal": 19}, "24 THz": {"by_the_defects": 100, "by_their_mass_alone": 74, "by_their_bonds_alone": 84, "in_the_pure_crystal": 38}}}, "lowest_resonance": {"frequency_THz": 8.5}, "the_guest's_neighbours": [{"to": "4 C", "distance_Å": 1.77, "stretching_constant_eV_per_Å2": 27.8}], "C's_neighbours_in_the_pure_crystal": [{"to": "4 C", "distance_Å": 1.53, "stretching_constant_eV_per_Å2": 15.6}], "principal_stiffnesses_against_moving_that_atom_alone_eV_per_Å2": {"Ga": [46.1, 46.1, 46.1], "C in the pure crystal": [48.9, 48.9, 48.9]}}, "PBEsol": {"mean_conductivity_at_300_K_without_free_carriers_W_per_m_K": {"pure": 2220, "1e17 per cm³": 2200, "1e18 per cm³": 2050, "1e19 per cm³": 1440, "1e20 per cm³": 544, "1e21 per cm³": 160}, "defects_per_cm3_that_lower_it_by": {"a tenth": 1.4e+18, "half": 2.2e+19}, "with_1e20_defects_per_cm3": {"fall_at_300_K_percent": 76, "added_thermal_resistivity_at_300_K_m_K_per_kW": 1.4, "conductivity_at_300_K_with_part_of_the_scattering_W_per_m_K": {"the change of mass alone": 580, "the change of the bonds alone": 1020}, "other_conductivities_W_per_m_K": {"at 200 K": {"pure": 4770, "with_defects": 860}, "at 400 K": {"pure": 1510, "with_defects": 482}, "at 600 K": {"pure": 934, "with_defects": 418}, "with boundaries that limit free paths to 20 nm, at 300 K": {"pure": 79.5, "with_defects": 64.3}, "with boundaries that limit free paths to 100 nm, at 300 K": {"pure": 319, "with_defects": 172}, "with boundaries that limit free paths to 1000 nm, at 300 K": {"pure": 1210, "with_defects": 321}}, "below_which_half_of_the_heat_is_carried_by_relaxation_times_at_300_K": {"frequency_THz": {"pure": 14}, "free_path_nm": {"pure": 490}}, "mean_scattering_rates_of_phonons_at_300_K_per_ns": {"4 THz": {"by_the_defects": 1.8, "by_their_mass_alone": 1.4, "by_their_bonds_alone": 0.1, "in_the_pure_crystal": 4.1}, "6 THz": {"by_the_defects": 24, "by_their_mass_alone": 13, "by_their_bonds_alone": 0.53, "in_the_pure_crystal": 8.2}, "8 THz": {"by_the_defects": 610, "by_their_mass_alone": 120, "by_their_bonds_alone": 1.9, "in_the_pure_crystal": 13}, "12 THz": {"by_the_defects": 87, "by_their_mass_alone": 220, "by_their_bonds_alone": 16, "in_the_pure_crystal": 19}, "16 THz": {"by_the_defects": 100, "by_their_mass_alone": 73, "by_their_bonds_alone": 120, "in_the_pure_crystal": 22}, "24 THz": {"by_the_defects": 95, "by_their_mass_alone": 78, "by_their_bonds_alone": 71, "in_the_pure_crystal": 42}}}, "lowest_resonance": {"frequency_THz": 8.3}, "the_guest's_neighbours": [{"to": "4 C", "distance_Å": 1.77, "stretching_constant_eV_per_Å2": 26.1}], "C's_neighbours_in_the_pure_crystal": [{"to": "4 C", "distance_Å": 1.54, "stretching_constant_eV_per_Å2": 14.2}], "principal_stiffnesses_against_moving_that_atom_alone_eV_per_Å2": {"Ga": [43.6, 43.6, 43.6], "C in the pure crystal": [45.1, 45.1, 45.1]}}}, "agreement": "At 300 K, 1e20 of these defects per cm³ lower the mean conductivity by 76% in r²SCAN, 76% in HSE06 and 76% in PBEsol. So the methods agree closely on the added resistivity, whose largest value is 1.09 times the smallest. Beside that of the C that it replaces, the guest's mean stiffness is 2% lower in r²SCAN, 6% lower in HSE06 and 3% lower in PBEsol. In every method the change of mass alone scatters more than that of the bonds. The lowest resonance is at 8.5 THz in r²SCAN, 8.5 THz in HSE06 and 8.3 THz in PBEsol.", "structure": {"host": {"cell_in_Å": {"r²SCAN": {"a": 3.561}, "HSE06": {"a": 3.543}, "PBEsol": {"a": 3.555}}, "sites_in_r²SCAN": [["C", "8a", 0.125, 0.125, 0.125]], "origin_choice": 2, "starting_structure": "a measured one from the Crystallography Open Database"}, "the_guest's_place_in_r²SCAN_as_fractions_of_the_cell": [0.125, 0.125, 0.125], "nearby_atoms_in_r²SCAN_in_Å_from_the_guest_with_x_along_a_and_y_in_the_plane_of_a_and_b": [["Ga", 0.0, 0.0, 0.0], ["C", 1.03, -1.03, 1.03], ["C", 1.03, 1.03, -1.03], ["C", -1.03, 1.03, 1.03], ["C", -1.03, -1.03, -1.03], ["C", -0.02, 1.82, 1.82], ["C", -0.02, -1.82, -1.82], ["C", -1.82, -1.82, -0.02], ["C", -1.82, 0.02, 1.82], ["C", 1.82, 1.82, -0.02], ["C", 1.82, 0.02, -1.82], ["C", 0.02, 1.82, -1.82], ["C", -1.82, -0.02, -1.82], ["C", -1.82, 1.82, 0.02], ["C", 0.02, -1.82, 1.82], ["C", 1.82, -1.82, 0.02], ["C", 1.82, -0.02, 1.82]]}, "notes": {"on all the methods": ["These values are for this defect alone, spread at random, with no clusters or precipitates. The higher concentrations may be far more than the crystal can dissolve.", "A charged defect comes with free carriers or with other defects that balance its charge, and their own scattering is left out, as is any heat that carriers conduct. For a shallow dopant, the free carriers can scatter more than the dopant does.", "Spin–orbit coupling is left out.", "In r²SCAN, the added resistivity at 1e20 per cm³ changes by 1% without the finest mesh of wavevectors, by relaxation times, and by 0.58% if the second neighbours' own force constants come from the strain alone.", "The pure crystal's own force constants and scattering rates were calculated once beforehand, in 65 core-hours, which the runs below leave out.", "VASP prints its BRMIX warning once in a charged cell's first, rough run, since that starts from neutral atoms' density. That one is harmless."]}, "run_times": ["r²SCAN relaxation in VASP (64 atoms): 192 s on 32 vCPUs (AMD EPYC).", "r²SCAN relaxation in VASP, 2 runs (64 to 216 atoms): 86 to 1,007 s each on 16 vCPUs (AMD EPYC, Intel Xeon).", "r²SCAN force constants in VASP, 2 runs (64 to 216 atoms): 281 to 1,648 s each on 16 vCPUs (AMD EPYC, Intel Xeon).", "the change in the force constants, and the supercell's stability, 4 runs: 2 to 3 s each on 4 vCPUs (AMD EPYC, Intel Xeon).", "the T-matrix, and the Boltzmann equation in phono3py, 3 runs: 268 to 299 s each on 16 vCPUs (Intel Xeon).", "the scattering's phase shifts, for any resonances, 3 runs: 87 to 107 s each on 16 vCPUs (AMD EPYC, Intel Xeon).", "HSE06 relaxation in VASP (64 atoms): 127 s on 16 vCPUs (Intel Xeon).", "HSE06 force constants in VASP (64 atoms): 640 s on 16 vCPUs (AMD EPYC).", "PBEsol relaxation in VASP (64 atoms): 33 s on 16 vCPUs (Intel Xeon).", "PBEsol force constants in VASP (64 atoms): 124 s on 16 vCPUs (AMD EPYC)."]}